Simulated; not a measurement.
{"formula": "C6H5IN2O2", "space_group": "P-1", "property": "relaxed structure and formation energy", "method": {"name": "r²SCAN+rVV10", "program": "dft", "known_error": "On molecular and organic crystals with hydrogen in our tests, none with a Hubbard U, it put 14 formation energies 0.1 eV per atom below their measured enthalpies, and made volumes 5% too small, on average. Its competing phases and elements may have used any of our builds. Put on one zero, their energies agreed within 0.13 meV per atom in nine of ten, but about one magnetic run in fifty ended in another state."}, "notes": ["The values with spin–orbit coupling rest on a further run, with no atom moved. All the others leave it out.", "The hull is built from a list of measured and predicted phases of these elements, in the same method. Most of those were relaxed by a learned potential and then loosely by DFT, which in a few left the potential's cell as it was.", "The formation energy leaves out zero-point energy, which matters with so much hydrogen, and in our tests those of compounds rich in N–H bonds lay 0.06 to 0.19 eV per atom below their measured enthalpies.", "The cohesive energy is relative to free atoms, and not to free molecules.", "An organic compound can lie far above the hull and still keep, since its bonds change only over high barriers.", "The groups are judged by their atoms' distances, and leave out bonds to metals.", "A label such as C1 counts that element's sites, in the structure's order.", "The formation energy is relative to graphite, H₂ molecules, O₂ molecules, N₂ molecules and solid I₂."], "caution": "Some of these results are doubtful; see the notes after them.", "values": {"formation_energy_eV_per_atom": -0.071, "energy_above_hull_meV_per_atom": 424, "cohesive_energy_eV_per_atom": 4.74, "band_gap_eV": 1.93, "gap_is_direct": false, "least_direct_gap_eV": 2.01, "density_g_per_cm3": 2.39, "volume_Å3_per_atom": 11.46, "magnetic_order": "none", "formation_energy_with_spin_orbit_eV_per_atom": -0.07, "band_gap_with_spin_orbit_eV": 1.92, "least_direct_gap_with_spin_orbit_eV": 2.0, "covalent_groups_of_non_metals_per_formula_unit": {"C6H5IN2O2": 1}, "dimensions_of_bonding": 0, "is_polar": false, "nearest_neighbours_Å": {"H–N": 1.01, "C–H": 1.08, "O–N": 1.24, "C–N": 1.34, "C–C": 1.37, "C–I": 2.1}, "neighbours": {"C1 and C2": "1 N at 1.34 to 1.42 Å and 2 C at 1.40 to 1.42 Å", "C3": "2 C at 1.37 and 1.42 Å (121° apart) and 1 I at 2.10 Å", "C4, C5 and C6": "1 H at 1.08 to 1.09 Å and 2 C at 1.37 to 1.42 Å (C–C–C 119 to 121°)", "H1 and H2": "1 N at 1.01 Å, facing 1 O at 2.14 to 2.21 Å (N–H···O 125 to 133°)", "H3, H4 and H5": "1 C at 1.08 to 1.09 Å", "O1 and O2": "1 N at 1.24 Å", "N1": "2 O at 1.24 Å (123° apart) and 1 C at 1.42 Å", "N2": "2 H at 1.01 Å (115° apart) and 1 C at 1.34 Å", "I": "1 C at 2.10 Å"}, "lowest_mixture_of_other_formulas": [{"formula": "NH4I", "space_group": "P4/nmm", "share_of_atoms": 0.375, "formation_energy_eV_per_atom": -0.499, "structure_is_from": "the Materials Project"}, {"formula": "C", "share_of_atoms": 0.281}, {"formula": "C3H3O3N3", "space_group": "C2/c", "share_of_atoms": 0.25, "formation_energy_eV_per_atom": -0.711, "structure_is_from": "the Materials Project"}, {"formula": "CO2", "space_group": "Pa-3", "share_of_atoms": 0.094, "formation_energy_eV_per_atom": -1.384, "structure_is_from": "the Materials Project"}], "energy_above_that_mixture_meV_per_atom": 424}, "measured": ["Measured at 150 K: a = 7.165 Å, b = 7.957 Å, c = 8.049 Å, α = 67.91°, β = 86.96° and γ = 65.74° (McWilliam et al., Acta Crystallographica C, 2001; COD 2012159). The relaxed volume is 4.7% smaller. In the measured cell, the relaxed fractional coordinates put every atom but H within 0.08 Å of its measured place, and every H within 0.23 Å. A measured place of H is often rough, above all where it was found with X-rays, which hardly see H and put it too near the atom that it is bonded to.", "Measured: volume 11.78 Å³/atom (120 K, diffraction)."], "structure": {"cell": {"a": 7.043, "b": 7.736, "c": 7.906, "alpha": 68.88, "beta": 87.35, "gamma": 66.73}, "sites": [["C", "2i", 0.0623, 0.4706, 0.2508], ["C", "2i", 0.0604, 0.1596, 0.5702], ["C", "2i", 0.1271, 0.5424, 0.6897], ["C", "2i", 0.1286, 0.6941, 0.532], ["C", "2i", 0.2505, 0.3153, 0.3554], ["C", "2i", 0.2497, 0.1638, 0.5128], ["H", "2i", 0.0624, 0.2631, 0.9764], ["H", "2i", 0.2021, 0.6301, 0.0623], ["H", "2i", 0.2724, 0.7025, 0.4842], ["H", "2i", 0.396, 0.3213, 0.3089], ["H", "2i", 0.3926, 0.0494, 0.596], ["O", "2i", 0.1082, 0.9981, 0.2141], ["O", "2i", 0.2302, 0.8761, 0.8238], ["N", "2i", 0.0602, 0.0046, 0.7355], ["N", "2i", 0.0668, 0.6231, 0.1038], ["I", "2i", 0.4095, 0.3218, 0.8437]], "relaxed_in": "r²SCAN+rVV10", "before_relaxation": {"source": "a measured one from the Crystallography Open Database", "space_group": "P-1", "cell": {"a": 7.165, "b": 7.957, "c": 8.049, "alpha": 67.91, "beta": 86.96, "gamma": 65.74}, "sites": [["C", "2i", 0.0549, 0.4692, 0.2561], ["C", "2i", 0.0571, 0.1618, 0.5699], ["C", "2i", 0.1284, 0.5443, 0.6882], ["C", "2i", 0.1299, 0.6954, 0.5316], ["C", "2i", 0.2417, 0.3177, 0.3609], ["C", "2i", 0.2436, 0.1646, 0.5181], ["H", "2i", 0.0556, 0.2823, 0.9566], ["H", "2i", 0.179, 0.6237, 0.079], ["H", "2i", 0.2559, 0.7014, 0.4943], ["H", "2i", 0.3686, 0.3208, 0.3229], ["H", "2i", 0.3699, 0.0637, 0.5889], ["O", "2i", 0.109, 0.9969, 0.2191], ["O", "2i", 0.2239, 0.8786, 0.824], ["N", "2i", 0.0571, 0.0051, 0.7357], ["N", "2i", 0.06, 0.6211, 0.1092], ["I", "2i", 0.4107, 0.3265, 0.8423]]}}, "notes_on_the_results": {"notes": ["DFT reaches this structure both by itself and after a learned potential has taken the relaxation's first steps. No distortion of lower symmetry was looked for, except any that an order of spins or orbitals brings, so the crystal may be unstable against one.", "The strongest bonds, judged by their lengths, form separate C₆H₅O₂N₂I groups, and the shortest contact between those is H–O at 2.14 Å. Between atoms other than H it is O–N at 2.91 Å.", "Another structure of this formula, in space group P-1 too, made of separate C₆H₅O₂N₂I molecules whose atoms are bonded differently, lies 9 meV per atom above the crystal.", "No moments survive from a start with parallel spins.", "The band gap is indirect, from a point near k = (−0.2, 0.09, 0.15) to the zone-boundary point k = (0.5, 0.5, 0.5). The least direct gap lies at a point near k = (−0.35, 0.3, 0.37). Here k is in the reciprocal axes of the conventional cell.", "In our tests on crystals of molecules, so narrow a gap in r²SCAN+rVV10 was typically 25 to 40% narrower than HSE06's, which may itself be too narrow."]}, "run_times": {"relaxation_and_ground_state": ["The learned potential PET-MAD, first guess at the structure, which DFT may not use (32 atoms): 15 s on 4 vCPUs (Intel Xeon).", "r²SCAN+rVV10 single point, 3 runs (32 atoms): from 11 s (3×3×3 k-mesh) to 14 s (36 k-points, spin-polarised) on 16 vCPUs (Intel Xeon), summing to 38 s.", "r²SCAN+rVV10 relaxation, 5 runs (32 atoms): from 10 s (36 k-points, 2 steps) to 37 s (36 k-points, 13 steps) on 16 vCPUs (Intel Xeon), summing to 90 s.", "r²SCAN+rVV10 single point with band energies, 3 runs (32 atoms, 36 k-points): from 4 s (bands at 15 k-points) to 16 s (bands at 126 k-points) on 16 vCPUs, summing to 31 s.", "r²SCAN+rVV10+SOC single point with band energies (32 atoms, 3×3×3 k-mesh, bands at 14 k-points): 18 s on 16 vCPUs (Intel Xeon).", "Together these used 48 vCPU-minutes."]}}